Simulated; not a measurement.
{"formula": "Co3NiP4", "space_group": "Pm", "property": "altermagnetism and spin splitting", "method": {"name": "r²SCAN", "program": "dft", "known_error": "Its classing of a given order agreed with a second analysis for all 137 antiferromagnets in our tests, so it is as sure as the calculated order and structure."}, "notes": ["The remaining notes are on the crystal's structure and ground state.", "r²SCAN puts the magnetic metals Cr, Fe and Co too low in energy beside many of their compounds, so one that has been made can seem unstable, most of all where that element is among its competing phases."], "caution": "The crystal's structure or ground state is in some doubt; see the notes after the results.", "structure": {"cell": {"a": 5.041, "b": 3.272, "c": 5.57, "beta": 90.23}, "sites": [["Co", "1a", 0, 0, 0], ["Co", "1a", 0.4968, 0, 0.9018], ["Co", "1b", 0.0022, 0.5, 0.4002], ["Ni", "1b", 0.4977, 0.5, 0.4999], ["P", "1a", 0.1868, 0, 0.6211], ["P", "1a", 0.6982, 0, 0.278], ["P", "1b", 0.3037, 0.5, 0.1162], ["P", "1b", 0.8074, 0.5, 0.7832]], "relaxed_in": "r²SCAN", "starting_structure": "a guess, made by putting other elements into another crystal's structure, and relaxing or resizing it with learned potentials"}, "values": {"is_altermagnet": false, "largest_spin_moment_within_a_sphere_μB": 0.35}, "ground_state": {"method": "r²SCAN", "program": "dft", "energy_above_hull_meV_per_atom": 51, "magnetic_order": "antiferromagnetic", "kind_of_order_is_decided_in_this_method": false}, "notes_on_the_results": {"notes": ["In the calculated order, spins are parallel out to 2.59 Å, and opposed in all of the Co1–Co1 pairs at 3.27 Å and in all of the Co2–Co2 pairs at 3.27 Å. An element's sites are numbered as they come in the structure. The real crystal's pattern can be another.", "It isn't an altermagnet, since a translation takes one spin's atoms to the other's, which makes the two spins' bands the same at every k-point. None of the orders that were searched is one.", "The remaining notes are on the crystal's structure and ground state.", "The magnetic order is undecided, since the lowest states are too close to rank with confidence. DFT often gives a metal weak moments that the real one lacks, so this one's may not be real."]}}